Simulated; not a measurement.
{"title": "Selective deposition: the packing of a layer of CF₃COOH [trifluoroacetic acid] on amorphous Si₃N₄ with 4.3 NH₂ and 4.3 NH per nm²", "series": [{"series": "Selective deposition: a layer of CF₃COOH [trifluoroacetic acid] on each surface", "what_changes": "the surface"}, {"series": "Selective deposition: a layer of each inhibitor on amorphous Si₃N₄ with 4.3 NH₂ and 4.3 NH per nm²", "what_changes": "the inhibitor"}], "layer": "a layer of C₂O₂F₃ from CF₃COOH, held by O–Si bonds, in place of some of the face's NH₂", "equation": "CF₃COOH + NH₂* → C₂O₂F₃* + NH₃", "notation": "A star marks what is bound to the surface.", "method": {"slab": "The slab was cut from a glass that learned NEP potentials quenched from the melt, and that r²SCAN+rVV10 relaxed to zero stress. Its lower part is held, and the cut bonds there are capped with H. The learned PET-MAD-S 1.6 annealed both the glass and the slab's top, and r²SCAN+rVV10 then chose among several forms. For this record DFT relaxed all but the 39 held atoms of the slab's 105 (Si₃₁N₄₆H₂₈), in a periodic cell of 10.73 by 10.87 Å at 87° (1.16 nm²) that is 27.5 Å high.", "dft": "Plane-wave PAW DFT, with a cutoff of 570 eV (around which the plane waves fade out), the Γ point alone, Gaussian smearing of 0.01 eV and a dipole correction. Each gas is one molecule in a box, at the same cutoff. Structures were converged on r²SCAN+rVV10's own forces, nearly always to 0.04 eV/Å, and to 0.1 unless a doubt says otherwise, by our optimiser, in which a learned potential only chooses the next point. Each energy is then a single point with a search for lower electronic states, magnetic ones included. The values in HSE06-D3(BJ), optB88-vdW, rev-vdW-DF2 and ωB97M-V are such single points on r²SCAN+rVV10's structures, and not those methods' own minima or saddles.", "form": "Its form is the product of a first reaction on the clean face: condensation of its O–H with the face's N–H group. Our rule on r²SCAN+rVV10's rates picked it as the likeliest to last, of the forms that were calculated.", "search": "Molecules were added one at a time, from 405 starts in all, which the potential PET-MAD (PET-MAD-S 1.6, learned from r²SCAN without spin), with D3(BJ) added, relaxed and ranked. In that search each took the lowest site that was left, and the earlier ones kept theirs, though DFT may have preferred other sites at each coverage. The best were also annealed from 450 K with a second learned potential. At each listed coverage DFT took a few steps from the best few of each search, and relaxed the lowest. A lower packing may exist."}, "known_errors": ["This method's transition states missed our check against measurements: r²SCAN+rVV10 put 18 of 19, mostly of small molecules on silicon and metals, lower against the gas than experiments do, and was off by 0.38 eV on average (76% of their mean size, or 3.7 decades in a rate at 250 °C), and rev-vdW-DF2 by 0.30 eV (59%). A second check judged r²SCAN+rVV10's mean errors by pass marks that we fixed beforehand. Its measurements are mostly of small molecules, and its desorptions mostly of weakly bound ones, near 200 K. The 55 free-energy barriers to desorption from metals were 22% off, mostly too high, which passes, but is no better than guessing one value for all (rev-vdW-DF2 was 30% off, mostly too low, and misses). Without Au and Ag r²SCAN+rVV10's error is 32%, which would miss. The 31 on bare oxides and graphite were 18% off, which passes (rev-vdW-DF2 was 29% off, and misses). The 20 prefactors of desorption were 1.5 decades off, mostly too high, which only just passes, but is no better than guessing one value for all. The 16 free-energy barriers to a first reaction on metals were 26% off, mostly too low, which misses (rev-vdW-DF2 was 26% off, mostly too low, and misses). The 14 free-energy barriers to a layer's decomposition on metals were 51% off, mostly too high, which misses, and is no better than guessing one value for all (rev-vdW-DF2 was 50% off, and misses). The worst was four times too high, in a perfect layer that left its fragments no free site, and 3 more layers gave no value. The 10 chances that a precursor reacts at a collision were 4.2 decades off, too high in 8, which misses, and is no better than guessing one value for all (rev-vdW-DF2 was 4.0 decades off, too high in 8, and misses). About half of those references are our estimates from the dose that saturates a face, whereas the calculation is for its best site. The 12 chances that H₂ or CH₄ reacts at a collision with a metal were 1.6 decades off, too high in 12, which passes (rev-vdW-DF2 was 1.0 decades off, too high in 10, and passes). The 43 full layers' densities were 27% off, which misses. On metals the outcome was right for 42 of 43 molecules that react on heating, and 18 of 27 that leave whole, which misses. Another 5 of its slowest cases hadn't ended. No rate was checked for a precursor of Mo, Ru or Hf, on a native oxide, or for any precursor on a layer.", "Of 30 random early layers that were searched again, twice as hard and from another seed, 28 (nine on conductors) were compared in r²SCAN+rVV10, as the other two had since been given another form. The full layer's count changed in 10 (36%), by one molecule in seven and by two in three, so its density is rough. At the same coverage the mean energy of adding moved by 0.05 eV on average (4% of its mean size), either way. The first molecule's moved by over 0.1 eV in five, and by 0.69 eV (32%) at most.", "This is one patch of 1.2 nm² of one glass, whose sites differ from each other and from other patches'. Its top has tetrahedra that share an edge, which may be unusually reactive.", "Every molecule takes one form, that of the first on the clean face, and counts only if it lies about as close to the face as that. Later reactions, such as further bonds to the face or cross-links, are left out, as are the barriers to adding each molecule. The cell holds a whole number of molecules, so the density comes in steps of 0.86 per nm². A real layer has disorder and gaps that so small a cell can't show.", "Energies are electronic ones, extrapolated to no smearing, with no zero-point, thermal or entropy terms and no spin–orbit coupling. They hold for this slab and coverage, and the slab's size wasn't varied for this case.", "These are calculated steps on ideal slabs, and no forecast of whether or where a film grows, even where the methods agree. A rule that we built on such steps called 22 of 50 published cases of selective deposition rightly (44%), where always saying “no selectivity” gets 25.", "The Si₃N₄ slab isn't in its lowest form. The values here count from the slab as it was prepared, unless they say otherwise."], "coverages": {"about": "An energy of adding is the equation's, for each molecule that was added since the row before, and is negative where that is favourable. Heights are those of each molecule's top atom above the clean face's four highest heavy atoms. The hidden share and the widest opening (a circle's diameter) are of the molecules' van der Waals spheres, seen from straight above. The spacing is the mean distance to the nearest molecule's foot. Charges are Bader's, for each molecule's largest fragment. All but the energies are r²SCAN+rVV10's.", "in_order": [{"molecules": 0, "per_nm2": 0.0, "protons_on_the_face": {"N–H": 15}, "dipole_e_Å": 0.48, "levels_from_the_vacuum_eV": {"highest_filled": -4.53, "lowest_empty": -0.76}}, {"molecules": 1, "per_nm2": 0.9, "energy_of_adding_eV": {"r²SCAN+rVV10": -0.97, "rev-vdW-DF2": -0.9, "optB88-vdW": -1.02, "HSE06-D3(BJ)": -0.91, "ωB97M-V": -0.99}, "bonds_to_the_face": {"O–Si": {"for_each_molecule": 1.0, "mean_Å": 1.74}}, "heights_Å": [2.6], "spacing_Å": 10.7, "hidden_share": 0.18, "widest_opening_Å": 9.2, "charge_e": -0.91, "protons_on_the_face": {"N–H": 13}, "dipole_e_Å": 0.09, "levels_from_the_vacuum_eV": {"highest_filled": -5.11, "lowest_empty": -1.9}}, {"molecules": 2, "per_nm2": 1.7, "bonds_to_the_face": {"O–Si": {"for_each_molecule": 1.0, "mean_Å": 1.72}}, "hydrogen_bonds": {"the face's N–H to its O": {"for_each_molecule": 1.0, "mean_Å": 2.13}}, "heights_Å": [2.6, 2.8], "spacing_Å": 5.7, "hidden_share": 0.36, "widest_opening_Å": 6.9, "charge_e": -0.9, "protons_on_the_face": {"N–H": 11}, "dipole_e_Å": -0.24, "levels_from_the_vacuum_eV": {"highest_filled": -5.67, "lowest_empty": -2.37}}, {"molecules": 3, "per_nm2": 2.6, "bonds_to_the_face": {"O–Si": {"for_each_molecule": 1.0, "mean_Å": 1.7}}, "hydrogen_bonds": {"the face's N–H to its O": {"for_each_molecule": 1.0, "mean_Å": 2.21}}, "heights_Å": [2.7, 2.8, 3.9], "spacing_Å": 4.1, "hidden_share": 0.52, "widest_opening_Å": 4.7, "charge_e": -0.89, "protons_on_the_face": {"N–H": 9}, "dipole_e_Å": -0.61, "levels_from_the_vacuum_eV": {"highest_filled": -6.27, "lowest_empty": -2.79}}, {"molecules": 4, "per_nm2": 3.4, "is": "the full layer", "bonds_to_the_face": {"O–Si": {"for_each_molecule": 1.0, "mean_Å": 1.7}}, "hydrogen_bonds": {"the face's N–H to its O": {"for_each_molecule": 0.8, "mean_Å": 2.25}}, "heights_Å": [2.6, 3.1, 3.2, 3.8], "spacing_Å": 4.1, "hidden_share": 0.69, "widest_opening_Å": 2.9, "charge_e": -0.88, "protons_on_the_face": {"N–H": 7}, "dipole_e_Å": -0.87, "levels_from_the_vacuum_eV": {"highest_filled": -6.63, "lowest_empty": -2.94}}, {"molecules": 5, "per_nm2": 4.3, "is": "one more than the full layer", "bonds_to_the_face": {"O–Si": {"for_each_molecule": 1.0, "mean_Å": 1.69}}, "hydrogen_bonds": {"the face's N–H to its O": {"for_each_molecule": 0.4, "mean_Å": 2.26}}, "heights_Å": [2.6, 3.1, 3.1, 3.2, 3.8], "spacing_Å": 3.4, "hidden_share": 0.85, "widest_opening_Å": 1.8, "charge_e": -0.87, "protons_on_the_face": {"N–H": 5}, "dipole_e_Å": -1.1, "levels_from_the_vacuum_eV": {"highest_filled": -6.96, "lowest_empty": -3.21}}]}, "full_layer": {"criterion": "By our own criterion the layer is full once further molecules would each gain over 0.7 eV less than the first, on average. That includes 0.2 eV, as its first molecule lies deeper than in the separate calculation on the clean face. The rest is the least limit that we use.", "molecules": 4, "per_nm2": 3.4, "count_by_each_method_among_the_listed_coverages": {"r²SCAN+rVV10": 4, "rev-vdW-DF2": 4, "optB88-vdW": 4, "HSE06-D3(BJ)": 4, "ωB97M-V": 4}}, "values": [{"quantity": "the energy of adding the first molecule", "eV": {"r²SCAN+rVV10": -0.97, "rev-vdW-DF2": -0.9, "optB88-vdW": -1.02, "HSE06-D3(BJ)": -0.91, "ωB97M-V": -0.99}, "agreement": "The slab's 5 methods with dispersion agree on the sign, and span 0.12 eV, or 12% of r²SCAN+rVV10's value."}, {"quantity": "the mean energy of adding a molecule, up to the full layer", "eV": {"r²SCAN+rVV10": -0.66, "rev-vdW-DF2": -0.56, "optB88-vdW": -0.7, "HSE06-D3(BJ)": -0.56, "ωB97M-V": -0.68}, "agreement": "The slab's 5 methods with dispersion agree on the sign, and span 0.14 eV, or 21% of r²SCAN+rVV10's value."}], "structure": {"about": "The full layer as r²SCAN+rVV10 relaxed it, in Å, without the hydrogens on carbon. The vacuum lies along +z.", "cell_in_the_plane": [[10.73, 0.0], [0.59, 10.85]], "molecules": ["O 1.39 4.92 13.86; C 2.47 5.41 14.44; O 3.59 5.37 14.03; C 2.16 6.06 15.81; F 0.87 6.38 15.95; F 2.49 5.23 16.79; F 2.88 7.18 15.94", "O 7.00 7.54 13.90; C 7.58 7.66 15.09; O 8.76 7.66 15.31; C 6.52 7.81 16.20; F 5.60 8.72 15.83; F 5.89 6.64 16.38; F 7.07 8.19 17.34", "O 6.23 2.63 13.90; C 5.82 1.99 15.00; O 5.56 0.82 15.09; C 5.81 2.94 16.21; F 7.10 3.28 16.47; F 5.14 4.06 15.96; F 5.32 2.35 17.29", "O 0.79 1.80 14.73; C 1.64 2.16 15.69; O 2.82 2.31 15.59; C 0.85 2.44 16.99; F 0.02 3.48 16.78; F 0.12 1.38 17.34; F 1.67 2.74 17.99"], "atoms_of_the_face_that_they_are_bonded_to": "Si 6.44 1.70 12.48; Si 1.44 4.22 12.29; Si 7.94 7.49 12.49; Si 1.28 1.39 13.17"}, "run_times": ["search for a layer's packing with the learned potential PET-MAD and D3(BJ), 6 runs (112 to 147 atoms): 1 to 417 s each on 32 vCPUs (AMD EPYC, Intel Xeon).", "r²SCAN+rVV10 relaxation, with the learned potential PET-MAD choosing the steps, 3 runs (105 to 117 atoms): 25 to 71 s each on 16 vCPUs (AMD EPYC, Intel Xeon).", "r²SCAN+rVV10 single point, with a search for lower electronic states, 8 runs (105 to 125 atoms): 35 to 153 s each on 16 vCPUs (AMD EPYC, Intel Xeon).", "anneals by molecular dynamics, and relaxations with a learned potential, and not DFT, 5 runs (109 to 125 atoms): 108 to 129 s each on one shared H100.", "r²SCAN+rVV10 start of a relaxation, with the learned potential PET-MAD choosing the steps, 25 runs (109 to 125 atoms): 24 to 117 s each on 16 vCPUs (AMD EPYC, Intel Xeon).", "r²SCAN+rVV10 relaxation of a molecule in the DFT code, with the learned potential PET-MAD choosing the steps, 2 runs (4 to 8 atoms): 18 to 36 s each on 8 vCPUs (AMD EPYC, Intel Xeon).", "r²SCAN+rVV10 single point of a molecule in the DFT code, with a search for lower electronic states, 2 runs (4 to 8 atoms): 15 to 43 s each on 8 vCPUs (AMD EPYC, Intel Xeon).", "search for a layer's weakest molecule with the learned potential PET-MAD and D3(BJ) (133 atoms): 100 s on 16 vCPUs (Intel Xeon).", "rev-vdW-DF2 single point, with a search for lower electronic states, 7 runs (105 to 125 atoms): 35 to 98 s each on 16 vCPUs (AMD EPYC, Intel Xeon).", "optB88-vdW single point, with a search for lower electronic states, 7 runs (105 to 125 atoms): 34 to 106 s each on 16 vCPUs (AMD EPYC, Intel Xeon).", "HSE06-D3(BJ) single point, with a search for lower electronic states, 7 runs (105 to 125 atoms): 13 to 16 s each on one H100.", "ωB97M-V single point, with a search for lower electronic states, 7 runs (105 to 125 atoms): 21 to 31 s each on one H100.", "rev-vdW-DF2 single point of a molecule in the DFT code, with a search for lower electronic states, 2 runs (4 to 8 atoms): 24 to 44 s each on 8 vCPUs (Intel Xeon).", "optB88-vdW single point of a molecule in the DFT code, with a search for lower electronic states, 2 runs (4 to 8 atoms): 24 to 43 s each on 8 vCPUs (Intel Xeon).", "HSE06-D3(BJ) single point of a molecule in the DFT code, with a search for lower electronic states, 2 runs (4 to 8 atoms): 27 to 32 s each on 8 vCPUs (AMD EPYC, Intel Xeon).", "ωB97M-V single point of a molecule in the DFT code, with a search for lower electronic states, 2 runs (4 to 8 atoms): 70 to 71 s each on 8 vCPUs (AMD EPYC, Intel Xeon)."]}